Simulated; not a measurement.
{"formula": "NaCu3MnSe4", "space_group": "P-43m", "property": "band gap", "method": {"name": "HSE06, without phonons or spin–orbit coupling", "program": "dft", "known_error": "In our tests HSE06 and r²SCAN disagreed on which magnets are half-metals, as on Co₂MnSi and Co₂FeSi, and we have no test of one spin's gap against measurement."}, "notes": ["HSE06 exaggerates a metal's splitting of the spins, and can make a half-metal of one that really has no such gap, or no moments.", "The calculation keeps the crystal's symmetry, so it could miss a gap that needs orbitals or charges to order, or atoms to pair.", "The remaining notes are on the crystal's structure and ground state.", "r²SCAN can give a metal moments that are too large, or that the real one lacks, and can choose the wrong order."], "caution": "The crystal's structure or ground state is in some doubt; see the notes after the results.", "structure": {"cell": {"a": 5.833}, "sites": [["Na", "1a", 0, 0, 0], ["Cu", "3c", 0, 0.5, 0.5], ["Mn", "1b", 0.5, 0.5, 0.5], ["Se", "4e", 0.2665, 0.2665, 0.2665]], "relaxed_in": "r²SCAN", "starting_structure": "a calculated one from the Materials Project"}, "values": {"band_gap_eV": 0.0, "gap_of_one_spin_eV": 3.01}, "ground_state": {"method": "r²SCAN", "program": "dft", "energy_above_hull_meV_per_atom": 75, "band_gap_eV": 0.0, "magnetic_order": "ferromagnetic"}, "notes_on_the_results": {"notes": ["It is a half-metal in HSE06: the minority spin has a gap of 3.01 eV, with the Fermi level about 0.4 eV above the gap's lower edge.", "In r²SCAN it is a half-metal too.", "The remaining notes are on the crystal's structure and ground state.", "The Mn ions lie on a symmetry axis and, by a rough count from the net moment, may have their d level partly filled. Uniform strains that split it led to no clearly lower state, but no run started from a Jahn–Teller distortion that alternates from ion to ion. So r²SCAN could have missed a gap that needs such a distortion, or an order of the orbitals or charges."]}, "run_times": {"this_property": ["HSE06 single point with band energies, 2 runs (9 atoms, 5×5×5 k-mesh, bands at 6 k-points, spin-polarised): 96 s to 1.7 min each on 16 vCPUs (Intel Xeon).", "PBEsol+U single point, 2 runs (9 atoms, 3×3×3 k-mesh, spin-polarised): 7 to 8 s each on 4 vCPUs (Intel Xeon).", "PBEsol+U search for the lowest filling of the orbitals (9 atoms, 3×3×3 k-mesh, spin-polarised, light settings): 9 s on 4 vCPUs (Intel Xeon).", "Together these used 54 vCPU-minutes."]}}